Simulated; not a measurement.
{"formula": "Rb3Sm2YO6", "space_group": "C2/m", "property": "Bader charges", "method": {"name": "r²SCAN, with Bader's analysis of the density", "program": "our DFT code", "known_error": "In our tests on ten compounds of lanthanides with 4f in the core, our DFT code's charge on the lanthanide was 0.03 to 0.08 e higher than VASP's, and no other element's differed by more."}, "notes": ["A Bader charge is not an oxidation state: in a salt it's usually smaller, and in an alloy it also counts how the atoms share the space.", "Our own script averages the atoms' charges, and gives any maximum of the density on a bond between two like atoms of a non-metal or metalloid to those atoms.", "The remaining notes are on the crystal's structure and ground state.", "Sm is calculated as trivalent, with its 4f electrons held in the core, so their moment and levels are left out. Its PAW file is pslibrary's, regenerated with an added f projector that was set by agreement with VASP.", "Sm's empty 4f level may really lie below the conduction band, and narrow the gap.", "The gap in r²SCAN is usually too narrow, unless a real 4f level lies inside it."], "structure": {"cell": {"a": 6.146, "b": 10.646, "c": 6.844, "beta": 107.42}, "sites": [["Rb", "2a", 0, 0, 0], ["Rb", "4g", 0, 0.3339, 0], ["Sm", "4h", 0, 0.1667, 0.5], ["Y", "2d", 0, 0.5, 0.5], ["O", "4i", 0.2328, 0, 0.6786], ["O", "8j", 0.2228, 0.3367, 0.6785]], "relaxed_in": "r²SCAN", "starting_structure": "a calculated one from the Alexandria database"}, "values": {"mean_charges_e": {"Rb": 0.8, "Sm": 2.11, "Y": 2.17, "O": -1.47}, "mean_basin_volumes_Å3": {"Rb": 23.6, "Sm": 16.0, "Y": 12.9, "O": 16.3}}, "ground_state": {"method": "r²SCAN", "program": "our DFT code", "energy_above_hull_meV_per_atom": 2, "magnetic_order_without_4f_moments": "none"}, "run_times": {"this_property": ["Our DFT code, r²SCAN single point with Bader charges (12 atoms, 180 k-points): 19 s on 4 vCPUs (Intel Xeon)."]}}